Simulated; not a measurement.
{"formula": "TiMn5Co6", "space_group": "Immm", "property": "magnetic moments under pressure", "method": {"name": "r²SCAN, from cells of slightly less and more volume with the shape and atoms relaxed, at 0 K", "program": "dft", "known_error": "In our tests of r²SCAN on three strongly magnetic metals, the net moment's fall with pressure was within 12% of the measured one in two of them, but three times too small in YFe₂, and in 29 crystals whose d ln m/d ln V was 1 or more, another meta-GGA found no magnetic order in half, and typically differed by a factor of two in the rest."}, "notes": ["r²SCAN can give V, Cr or Mn moments that are too large, or that the real metal lacks, and may then make it far too soft. In one test, on ten metals in which a third or more of the atoms were of those elements and had at least 1 μB, three bulk moduli were 24 to 43% below the measured ones, and the rest within 18%.", "The remaining notes are on the crystal's structure and ground state.", "r²SCAN puts the magnetic metals Cr, Fe and Co too low in energy beside many of their compounds, so one that has been made can seem unstable, most of all where that element is among its competing phases.", "r²SCAN can give a metal moments that are too large, or that the real one lacks, and can choose the wrong order.", "r²SCAN's large moments on Mn made several metals' volumes over 5% too large in our tests."], "values": {"log_moment_slope_with_log_volume": 0.44, "hydrostatic_bulk_modulus_GPa": 194}, "structure": {"cell": {"a": 4.054, "b": 5.736, "c": 12.165}, "sites": [["Ti", "2a", 0, 0, 0], ["Mn", "2d", 0.5, 0, 0.5], ["Mn", "4i", 0, 0, 0.3336], ["Mn", "4j", 0.5, 0, 0.1676], ["Co", "4h", 0, 0.2489, 0.5], ["Co", "8l", 0, 0.2507, 0.1673]], "relaxed_in": "r²SCAN", "starting_structure": "a calculated one from the Alexandria database"}, "ground_state": {"method": "r²SCAN", "program": "dft", "energy_above_hull_meV_per_atom": 32, "magnetic_order": "ferrimagnetic"}, "notes_on_the_results": {"notes": ["With 2% less and more volume (steps of 0.02 in ln V), and the shape and atoms relaxed, in the same magnetic order, the pressure changes by +4.07 and −3.68 GPa, which is a bulk modulus of 194 GPa. Each 1% of volume changes a by 0.33%, b by 0.34% and c by 0.33%.", "The integral of the spin density's size, which is 2.15 μB per atom, changes by −0.87% when squeezed and by +0.91% when stretched, so d ln m/d ln V is 0.44. The net moment changes by −0.026 and +0.038 μB per formula unit."]}, "run_times": {"this_property": ["r²SCAN relaxation in a fixed cell, 6 runs (12 atoms, 576 k-points, spin-polarised): from 16 s to 41 s (both of those: 3 steps) on 16 vCPUs, summing to 2.9 min."]}}